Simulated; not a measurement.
{"material": "amorphous SiO₂/largely crystalline HfO₂ with an oxide layer of 75% Ti and 25% V", "family": "dipole layers between amorphous silica and largely crystalline hafnia", "design": {"dopant": "V", "codopant": "Ti", "share": 75}, "added_cations_1e14_per_cm2": {"Ti": 5.44, "V": 1.81}, "method": "Learned potentials made this structure. NEP89 quenched the two films, and PET-MAD relaxed them, and then, with every mass set to 25 u, melted the middle of the stack at 5000 K, held it at 3200 K for 4.5 ps, cooled it to 1400 K in 9 ps and then to 100 K, and relaxed it. r²SCAN at 500 eV (PAW, Γ point, dipole correction) then relaxed it for up to 12 steps, towards 0.12 eV/Å. Atoms tagged 0 stayed where the potentials put them, and those tagged 2 moved as one body. The undoped stacks' and crystalline oxides' values were calculated beforehand in the DFT code, with the same PAW files. A threshold shift is the vacuum step of a blank, which is the same stack with a layer of HfO₂, less this stack's.", "check_against_measurements": "This method missed its check: for six elements, differences between mean shifts were 0.32 V off, where 0.25 was allowed and predicting no change gives 0.44. That supports a large change's direction, and not its size. The other quantities are unchecked. Measured with Ti alone, in other stacks: about +0.25 V for 1 nm of its oxide (Maeng et al., Applied Physics Letters 96, 082905, 2010). No measured shift was compared for V.", "limits": "There is no silicon channel, gate metal or fixed charge, and the layer was put at the interface by hand. The potentials have no explicit long-range electrostatics. PET-MAD's energies favour large dipoles more than r²SCAN's do, so it probably exaggerates differences between layers. The slab's free faces can set its gap. The melt's height is fixed by an assumed volume for each oxide, which the added thickness mostly repeats.", "note": "This is one small glass. Its step scatters from glass to glass by 0.6 to 1.2 V, depending on the layer, so only the mean of many is a prediction. A state's shares are as the DFT code divides it among the atoms, and another division would give other shares.", "zero_of_the_shifts": "The blank only adds HfO₂ to HfO₂, which should shift nothing, yet its vacuum step lies 0.26 ± 0.05 V from that of the stack with no layer, for an unknown cause. So the zero of these shifts is unsure by about that much, and those from the blank were mostly more negative than the measured ones. This layer's mean shift is negative from the blank and positive from the stack with no layer, so the calculation doesn't show which way it moves a threshold.", "threshold_shift_of_all_cells_V": {"mean": -0.18, "standard_error": 0.066, "cells": 126, "mean_from_the_stack_with_no_layer": 0.095}, "r2SCAN": {"vacuum_step_hafnia_less_silica_eV": -1.92, "slab_gap_eV": 2.686, "highest_filled_state_shares": {"O": 0.95, "Si": 0.01, "Hf": 0.02, "Ti": 0.02, "V": 0.0}, "lowest_empty_state_shares": {"O": 0.27, "Si": 0.01, "Hf": 0.02, "Ti": 0.07, "V": 0.63}, "threshold_shift_V": 0.23, "largest_force_left_eV_per_angstrom": 0.083, "dopants": {"Ti": {"effective_coordination_number": 4.3, "oxygen_bond_angstrom": 1.865, "share_of_its_oxygens_on_Si": 0.38, "share_of_its_oxygens_on_Hf": 0.62}, "V": {"effective_coordination_number": 3.96, "oxygen_bond_angstrom": 1.717, "share_of_its_oxygens_on_Si": 0.25, "share_of_its_oxygens_on_Hf": 0.62}}, "Si_O_Si_bridges": 41, "oxygens_on_one_Si": 14, "O_O_bonds": 0}, "structure_from_the_learned_potentials": {"cell_angstrom": [10.5, 10.5, 29.0], "elements": "O O O O O O O O O Si O O Si Si O Si Si Si O O O O O O O Si O O O O O Si O O O O O O O O O O Si Si Si O Si O O O Si O O O Si Si O O Si Si Si O Si O Si Si O O Si O Si Si O Hf O O O O O O O Hf Hf O O O Hf Hf O Hf O O O Hf Hf O Hf O O O Hf O O O O O O Hf O O O O Hf O O Hf O Hf Hf O O O O Hf O Hf O O O O O Hf O Hf Hf O Hf Hf O Hf O Hf O O O Ti O V O O O O O O O O Ti Ti Ti O O O V O Ti O O O Ti", "tags": "1001000100101011101011011101100011011110001100100000001011101111101100002221211212211121211222111111121212112122211111221221121112222212212221221111111111111111111111111", "positions_angstrom": [[3.42, 2.756, 9.656], [7.977, 2.748, 6.836], [0.426, 9.484, 7.419], [5.203, 7.128, 12.731], [2.584, 2.646, 5.709], [4.185, 0.449, 6.17], [9.515, 9.741, 5.232], [1.747, 5.862, 9.96], [2.039, 4.202, 7.735], [7.746, 1.691, 8.032], [0.772, 2.127, 13.107], [6.371, 1.012, 7.575], [2.641, 1.35, 9.407], [0.568, 9.525, 5.792], [5.394, 3.036, 16.285], [5.331, 5.208, 9.632], [1.631, 6.05, 11.597], [9.56, 9.828, 8.206], [6.416, 10.485, 10.095], [1.297, 8.131, 5.295], [8.633, 6.479, 9.916], [3.734, 0.224, 9.715], [8.597, 4.931, 5.595], [9.691, 8.109, 11.842], [7.604, 2.169, 9.599], [4.169, 2.926, 11.097], [0.085, 3.268, 6.207], [0.128, 2.156, 16.214], [5.967, 6.522, 10.24], [8.351, 9.051, 7.451], [9.152, 0.88, 8.036], [5.559, 10.349, 6.828], [5.479, 2.036, 11.279], [0.094, 5.811, 12.113], [2.138, 6.81, 7.47], [1.475, 1.247, 10.544], [9.381, 9.181, 9.671], [3.07, 6.978, 14.866], [3.178, 2.323, 12.223], [9.245, 4.48, 8.179], [2.243, 1.184, 7.861], [7.773, 6.522, 7.546], [9.751, 6.959, 12.958], [5.802, 7.668, 11.33], [9.147, 3.828, 6.67], [1.614, 5.299, 5.412], [2.613, 4.261, 16.666], [8.038, 7.598, 5.209], [1.598, 0.23, 5.459], [6.657, 4.666, 8.806], [1.607, 3.85, 6.217], [4.051, 5.562, 8.729], [10.165, 6.702, 6.575], [6.602, 9.758, 5.688], [6.843, 1.374, 10.805], [1.216, 6.734, 6.135], [1.838, 9.196, 20.164], [4.642, 4.715, 14.149], [5.024, 9.799, 9.613], [2.69, 1.112, 6.292], [8.701, 7.999, 10.572], [2.318, 7.393, 12.34], [7.254, 1.551, 13.789], [4.707, 8.658, 10.69], [1.856, 1.338, 12.166], [8.066, 5.465, 8.726], [4.83, 4.4, 10.95], [7.652, 1.282, 12.217], [8.619, 6.443, 6.173], [5.19, 9.317, 8.06], [2.451, 5.576, 8.483], [8.099, 9.102, 5.839], [5.583, 3.905, 21.974], [4.114, 7.406, 23.361], [2.818, 2.159, 23.736], [1.61, 5.285, 20.089], [5.26, 9.155, 23.786], [4.291, 5.554, 19.63], [2.643, 5.013, 12.359], [8.113, 3.907, 21.784], [7.396, 0.747, 17.928], [6.7, 5.655, 22.264], [1.449, 2.158, 22.261], [1.768, 2.192, 20.14], [9.976, 0.17, 17.75], [4.496, 7.454, 17.816], [1.45, 9.157, 22.259], [8.394, 3.776, 19.664], [0.011, 2.155, 23.788], [3.157, 0.451, 19.719], [2.104, 7.333, 18.559], [2.819, 9.16, 23.733], [2.817, 5.661, 23.735], [4.113, 0.405, 23.364], [5.975, 2.029, 18.086], [4.333, 2.171, 19.354], [3.141, 3.87, 19.766], [10.075, 3.989, 18.322], [10.065, 7.292, 18.419], [9.394, 5.61, 20.066], [3.606, 7.654, 19.787], [2.863, 7.407, 21.776], [4.392, 9.432, 19.723], [5.258, 5.655, 23.786], [1.903, 0.363, 18.194], [8.068, 5.658, 23.74], [6.985, 2.127, 20.109], [1.885, 8.954, 14.129], [0.333, 3.908, 21.974], [7.113, 9.125, 20.148], [0.334, 7.408, 21.973], [0.012, 9.157, 23.786], [9.364, 7.407, 23.366], [6.892, 3.92, 18.246], [0.529, 10.191, 14.915], [7.676, 7.408, 15.651], [8.486, 1.173, 14.734], [0.692, 9.032, 18.44], [4.112, 3.904, 23.364], [8.114, 0.407, 21.782], [4.973, 0.495, 16.937], [8.07, 2.159, 23.741], [8.115, 7.406, 21.782], [0.514, 1.989, 18.248], [6.879, 5.847, 20.035], [6.701, 2.157, 22.266], [3.584, 9.698, 14.998], [6.031, 8.695, 15.56], [3.915, 5.171, 16.959], [2.863, 0.407, 21.778], [5.585, 0.407, 21.974], [9.366, 0.406, 23.365], [0.335, 0.407, 21.97], [1.449, 5.658, 22.26], [5.884, 5.797, 18.16], [5.26, 2.156, 23.791], [6.701, 9.156, 22.264], [8.308, 0.283, 19.62], [5.587, 7.406, 21.973], [9.363, 3.906, 23.368], [8.069, 9.159, 23.739], [8.317, 7.49, 19.64], [2.861, 3.907, 21.78], [0.011, 5.657, 23.789], [7.277, 8.328, 11.3], [0.74, 3.012, 14.699], [1.45, 8.157, 16.387], [5.887, 4.132, 15.107], [6.483, 5.556, 15.971], [8.373, 6.772, 13.784], [2.43, 3.44, 15.316], [9.622, 9.218, 19.79], [8.741, 9.048, 15.876], [6.923, 3.165, 14.052], [7.287, 7.207, 17.854], [9.255, 6.268, 16.308], [3.705, 6.214, 13.303], [2.978, 7.059, 16.823], [0.273, 5.628, 18.849], [9.518, 1.999, 19.665], [2.266, 3.336, 17.951], [1.506, 5.514, 16.863], [5.148, 10.149, 15.475], [5.926, 0.693, 14.252], [9.583, 0.143, 15.812], [0.133, 4.708, 14.658], [0.307, 7.5, 14.107], [2.095, 10.347, 12.725], [0.282, 6.293, 15.576]]}, "structure_after_r2SCAN": {"cell_angstrom": [10.5, 10.5, 29.0], "elements": "O O O O O O O O O Si O O Si Si O Si Si Si O O O O O O O Si O O O O O Si O O O O O O O O O O Si Si Si O Si O O O Si O O O Si Si O O Si Si Si O Si O Si Si O O Si O Si Si O Hf O O O O O O O Hf Hf O O O Hf Hf O Hf O O O Hf Hf O Hf O O O Hf O O O O O O Hf O O O O Hf O O Hf O Hf Hf O O O O Hf O Hf O O O O O Hf O Hf Hf O Hf Hf O Hf O Hf O O O Ti O V O O O O O O O O Ti Ti Ti O O O V O Ti O O O Ti", "tags": "1001000100101011101011011101100011011110001100100000001011101111101100002221211212211121211222111111121212112122211111221221121112222212212221221111111111111111111111111", "positions_angstrom": [[3.553, 2.722, 9.653], [7.977, 2.748, 6.836], [0.426, 9.484, 7.419], [5.392, 6.923, 12.637], [2.584, 2.646, 5.709], [4.185, 0.449, 6.17], [9.515, 9.741, 5.232], [1.762, 5.775, 9.932], [2.039, 4.202, 7.735], [7.746, 1.691, 8.032], [0.932, 1.757, 13.02], [6.371, 1.012, 7.575], [2.732, 1.336, 9.373], [0.568, 9.525, 5.792], [5.889, 2.565, 16.081], [5.346, 5.229, 9.604], [1.773, 5.816, 11.555], [9.56, 9.828, 8.206], [6.496, 10.483, 10.037], [1.297, 8.131, 5.295], [8.682, 6.437, 9.916], [3.82, 0.219, 9.708], [8.597, 4.931, 5.595], [9.89, 7.956, 11.794], [7.644, 2.21, 9.572], [4.303, 2.867, 11.102], [0.085, 3.268, 6.207], [0.537, 1.7, 16.075], [5.979, 6.592, 10.108], [8.351, 9.051, 7.451], [9.152, 0.88, 8.036], [5.559, 10.349, 6.828], [5.692, 2.092, 11.343], [0.234, 5.581, 12.028], [2.138, 6.81, 7.47], [1.568, 1.149, 10.487], [9.438, 9.153, 9.67], [3.489, 6.41, 14.654], [3.356, 2.078, 12.16], [9.245, 4.48, 8.179], [2.243, 1.184, 7.861], [7.773, 6.522, 7.546], [9.969, 6.753, 12.86], [5.929, 7.646, 11.297], [9.147, 3.828, 6.67], [1.614, 5.299, 5.412], [3.114, 3.748, 16.399], [8.038, 7.598, 5.209], [1.598, 0.23, 5.459], [6.657, 4.666, 8.806], [1.607, 3.85, 6.217], [4.051, 5.562, 8.729], [10.165, 6.702, 6.575], [6.602, 9.758, 5.688], [6.97, 1.34, 10.762], [1.216, 6.734, 6.135], [2.546, 8.622, 19.856], [5.071, 4.259, 13.863], [5.096, 9.784, 9.618], [2.69, 1.112, 6.292], [8.824, 7.946, 10.575], [2.557, 7.11, 12.238], [7.674, 1.187, 13.639], [4.834, 8.705, 10.779], [2.054, 1.074, 12.062], [8.066, 5.465, 8.726], [4.902, 4.413, 10.963], [7.923, 1.05, 12.041], [8.619, 6.443, 6.173], [5.19, 9.317, 8.06], [2.451, 5.576, 8.483], [8.099, 9.102, 5.839], [6.31, 3.316, 21.675], [4.841, 6.816, 23.062], [3.545, 1.569, 23.437], [2.327, 4.728, 19.813], [5.987, 8.566, 23.488], [4.984, 4.982, 19.346], [2.738, 4.691, 12.241], [8.84, 3.318, 21.485], [8.071, 0.241, 17.573], [7.427, 5.066, 21.966], [2.176, 1.569, 21.962], [2.465, 1.612, 19.853], [10.583, -0.35, 17.596], [5.107, 6.869, 17.521], [2.177, 8.568, 21.96], [9.045, 3.262, 19.379], [0.738, 1.566, 23.489], [3.844, -0.119, 19.395], [2.737, 6.773, 18.29], [3.546, 8.571, 23.435], [3.544, 5.072, 23.436], [4.84, -0.184, 23.065], [6.634, 1.502, 17.802], [5.008, 1.621, 19.084], [3.826, 3.296, 19.469], [10.712, 3.464, 18.097], [10.71, 6.707, 18.077], [10.103, 5.082, 19.842], [4.264, 7.107, 19.486], [3.59, 6.818, 21.478], [5.082, 8.862, 19.42], [5.985, 5.065, 23.488], [2.541, -0.198, 17.899], [8.795, 5.069, 23.442], [7.66, 1.551, 19.791], [2.261, 8.594, 13.87], [1.06, 3.319, 21.676], [7.82, 8.568, 19.854], [1.061, 6.818, 21.675], [0.739, 8.568, 23.488], [10.091, 6.818, 23.068], [7.57, 3.368, 17.921], [0.934, 9.767, 14.8], [8.086, 7.041, 15.517], [8.917, 0.72, 14.515], [1.35, 8.491, 18.138], [4.839, 3.315, 23.066], [8.841, -0.182, 21.483], [5.462, 0.0, 16.777], [8.797, 1.57, 23.443], [8.842, 6.817, 21.484], [1.148, 1.444, 18.027], [7.616, 5.173, 19.758], [7.428, 1.568, 21.968], [3.99, 9.275, 14.751], [6.435, 8.307, 15.343], [4.436, 4.643, 16.647], [3.59, -0.182, 21.479], [6.312, -0.182, 21.676], [10.093, -0.184, 23.066], [1.062, -0.182, 21.672], [2.176, 5.069, 21.962], [6.53, 5.212, 17.927], [5.987, 1.567, 23.492], [7.428, 8.567, 21.965], [9.002, -0.272, 19.285], [6.314, 6.817, 21.674], [10.09, 3.317, 23.069], [8.796, 8.57, 23.44], [9.015, 6.931, 19.361], [3.588, 3.318, 21.481], [0.738, 5.068, 23.49], [7.412, 8.281, 11.321], [1.092, 2.639, 14.576], [1.975, 7.648, 16.166], [6.299, 3.713, 14.912], [6.939, 5.105, 15.757], [8.58, 6.52, 13.622], [2.855, 2.921, 15.068], [10.308, 8.618, 19.514], [9.189, 8.626, 15.791], [7.427, 2.81, 13.939], [7.845, 6.696, 17.67], [9.646, 5.799, 16.0], [4.066, 5.721, 13.078], [3.558, 6.495, 16.568], [0.955, 5.082, 18.612], [10.185, 1.462, 19.443], [2.873, 2.796, 17.686], [2.028, 4.999, 16.647], [5.55, 9.742, 15.256], [6.336, 0.344, 14.102], [9.998, -0.257, 15.68], [0.636, 4.363, 14.496], [0.588, 7.191, 14.0], [2.354, 10.065, 12.546], [0.74, 5.948, 15.442]]}, "run_times": ["melt and quench of 2 cells with the learned potential PET-MAD, 64 runs (169 atoms): 1,965 to 6,290 s each on 4 vCPUs (AMD EPYC, Intel Xeon).", "r²SCAN relaxation, 128 runs (169 atoms): 113 to 1,026 s each on 16 vCPUs (AMD EPYC, Intel Xeon).", "HSE06 single point, 4 runs (169 atoms): 698 to 1,092 s each on 16 vCPUs (AMD EPYC, Intel Xeon)."]}